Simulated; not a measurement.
{"formula": "Mg2Au4Al3", "space_group": "Cmce", "property": "orbital make-up of the electronic states", "method": {"name": "r²SCAN, with Löwdin's projections of the states", "program": "our DFT code", "known_error": "In our tests on 61 crystals, our DFT code and VASP agreed within 0.05 eV on a centre and 1 point on a share nine times in ten, but another choice of orbitals often changes a share by 10 to 60% of itself, and typically moves a centre by 0.1 eV, or by 0.3 for an early metal's d and 0.7 for a metal's p."}, "notes": ["Our DFT code projects the states on free atoms' orbitals, made orthogonal by Löwdin's method, and our own script averages over energy, so counts and shares are approximate.", "A shell's centre is the mean energy of the middle 80% of its filled states, over all its element's atoms, and its marks are the means around their 10% and 90% points. Its count includes its share of the bonds, so a formally empty shell has one too.", "Energies are from the Fermi level, and states are counted down to −12 eV, or −17 for Al 3p. A shell may have gaps between its marks, so its centre is a mean and needn't be a level. Weight in a distant band can pull a mark far out, and the centre too.", "Densities of states are of both spins, and are converged to about 5%, except beside narrow peaks and in dips. Those at the Fermi level are averaged over about 0.1 eV, so beside a steep edge they take in its tail.", "These states are calculated without spin–orbit coupling, which would split Au 5d."], "caution": "Some of these results are doubtful; see the notes after them.", "values": {"filled_shells": {"Au 5d": {"electrons_per_atom": 9.6, "centre_eV": -5.65, "lower_mark_eV": -7.0, "upper_mark_eV": -4.2}, "Al 3p": {"electrons_per_atom": 2.7, "centre_eV": -3.92, "lower_mark_eV": -7.8, "upper_mark_eV": -0.6}}, "states_at_the_fermi_level_per_eV_per_atom": 0.29, "mean_states_per_eV_per_atom_in_ranges_from_the_fermi_level": {"−1.5 to 0 eV": 0.32, "−0.3 to 0 eV": 0.32, "0 to 0.3 eV": 0.26, "0 to 1.5 eV": 0.25}, "shares_at_the_fermi_level_percent": {"Al 3p": 45, "Au 5d": 11, "the rest": 44}, "states_at_the_fermi_level_per_eV_per_atom_of_its_element": {"Au 5d": 0.071, "Al 3p": 0.39}}, "structure": {"cell": {"a": 5.669, "b": 15.967, "c": 7.103}, "sites": [["Mg", "8f", 0, 0.0886, 0.3924], ["Au", "8e", 0.25, 0.4302, 0.25], ["Au", "8f", 0, 0.1694, 0.0359], ["Al", "4a", 0, 0, 0], ["Al", "8e", 0.25, 0.2616, 0.25]], "relaxed_in": "r²SCAN", "starting_structure": "a calculated one from the Alexandria database"}, "ground_state": {"method": "r²SCAN", "program": "our DFT code", "energy_above_hull_meV_per_atom": 64, "magnetic_order": "none"}, "notes_on_the_results": {"notes": ["Within 1.5 eV of the Fermi level the density of states, per eV and atom and averaged over about 0.1 eV, is highest (0.35) at −1.05 eV. Within 1.5 eV of the Fermi level it is lowest (0.21) at +0.70 eV.", "The rest of the states lies in shells that aren't named, such as most elements' outer s, or in no orbital, as between the atoms. At the Fermi level it is so large that the named shells are a poor description. Most metals' empty p shells aren't projected on, so their neighbours' counts and shares take in part of that weight."]}, "run_times": {"this_property": ["Our DFT code, r²SCAN single point with density of states (18 atoms, 245 k-points, 1,440-point k-mesh for the density of states): 90 s on 16 vCPUs (Intel Xeon)."]}}